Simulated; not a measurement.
{"formula": "Ni2IrSn4", "space_group": "R-3m", "property": "electric field gradients and quadrupole couplings", "method": {"name": "r²SCAN", "program": "our DFT code", "known_error": "These runs use's own PAW data, which differ from the ground state's."}, "notes": ["The gradients are for atoms at rest. Vzz is the tensor's principal value of largest size. A coupling is the size of eQVzz/h, for the isotope's tabulated quadrupole moment Q (Stone, IAEA, INDC(NDS)-0833, 2021). A site's number counts its element's sites in the structure's order.", "Spin–orbit coupling is left out, which can move the gradients at and beside Ir and Sn. In our tests it moved some heavy elements' by next to nothing, and Bi's in Bi₂Se₃ by over half."], "caution": "Some of these results are doubtful; see the notes after them.", "structure": {"cell": {"a": 4.117, "c": 27.115}, "sites": [["Ir", "3a", 0, 0, 0], ["Ni", "6c", 0, 0, 0.0973], ["Sn", "6c", 0, 0, 0.1998], ["Sn", "6c", 0, 0, 0.3807]], "relaxed_in": "r²SCAN", "starting_structure": "a guess, made by putting other elements into a known structure and scaling its cell"}, "values": {"sites": {"Ir": {"Vzz_1e21_V_per_m2": -24.4, "asymmetry": 0.0, "Vzz_axis": "along c (towards a neighbouring Ni)", "isotope": "191Ir", "quadrupole_coupling_size_MHz": 481, "highest_NQR_line_MHz": 240}, "Ni": {"Vzz_1e21_V_per_m2": -3.1, "asymmetry": 0.0, "isotope": "61Ni", "quadrupole_coupling_size_MHz": 12.2, "highest_NQR_line_MHz": 6.08}, "Sn1": {"Vzz_1e21_V_per_m2": 3.45, "asymmetry": 0.0}, "Sn2": {"Vzz_1e21_V_per_m2": 12.6, "asymmetry": 0.0}}}, "ground_state": {"method": "r²SCAN", "program": "our DFT code", "energy_above_hull_meV_per_atom": 56, "magnetic_order": "none"}, "notes_on_the_results": {"notes": ["By Löwdin's projections in our DFT code, Ir's d orbitals hold 8.26 electrons, and dxy + dx²−y² − (dxz + dyz)/2 − dz² is +0.08, with z along the axis of Vzz. These counts move charge from anions to cations, so they compare only between sites with like neighbours, and to about 0.03 electron. A positive imbalance makes Vzz more positive, but uneven p orbitals, which aren't counted, often outweigh it.", "The gradient at Ir is less sure than the known error says.", "The gradient at Ni is less sure than the known error says. In our repeats of gradients over 0.3 × 10²¹ V/m² that passed our other checks, our DFT code's and VASP's sizes differed by over a quarter at 17 of 48 sites of Ni, against 4% of the sites of most other elements.", "At Ni, Sn1 and Sn2, a coarser mesh of k-points may change the gradient by up to a quarter, or by 0.04 × 10²¹ V/m² where it is small.", "The remaining notes are on the crystal's structure and ground state.", "Another structure of this formula, one from Alexandria in space group C2/m, lies 12 meV per atom below the crystal."]}, "run_times": {"this_property": ["Our DFT code, r²SCAN single point with electric field gradients (7 atoms, 3,267 k-points): 2.0 min on 4 vCPUs (Intel Xeon).", "Our DFT code, r²SCAN single point with electric field gradients on a coarser k-mesh as a check (7 atoms, 1,728 k-points): 43 s on 4 vCPUs (Intel Xeon).", "Our DFT code, r²SCAN single point (7 atoms, 722 k-points): 25 s on 4 vCPUs (Intel Xeon).", "Together these used 13 vCPU-minutes."]}}